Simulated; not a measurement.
{"film": "amorphous In–Ga–Zn oxide (In:Ga:Zn = 4:2:3)", "defect": "two H in an oxygen vacancy", "series": "Pairs of H in oxygen vacancies in amorphous In–Ga–Zn oxide (In:Ga:Zn = 4:2:3), from site to site", "method": "Plane-wave PAW DFT in our DFT code, at the one k-point (¼, ¼, ¼) and at the film's own fixed lattice. r²SCAN found the structures, with the middle of a smooth cutoff at 330 eV in the searches and then at 540 eV. HSE06, DD-PBE0 and HISS are single points at those structures, at 510 eV. DD-PBE0 has 1/ε∞ = 0.267 of exact exchange, by the film's calculated ε∞, and HISS is a double range-separated hybrid. An even number of electrons was relaxed without spin, and then tested for a lower magnetic state in r²SCAN, but in the hybrids only at saddles with a narrow gap. \"HSE06, relaxed\" is no single point, but has each structure converged again in HSE06. At each charge DFT relaxed starting structures about the site, and for a full shell that stayed there a learned potential proposed more. The lowest form at the site was taken, which needn't be the lowest in the cell. Where hops were searched, it then settled, step by step, into any lower minimum that it reaches with its electrons kept, either over less than 0.2 eV or, if that minimum is no hop away, by a way no higher than its lowest hop. Values are for the settled form unless they say otherwise. At charge 0 only forms with both H on metals were searched, and others may lie lower. At +2, which was searched less widely, the pair is H₂, or one H on metal with a hydroxyl near it. A formation energy has the Fermi level at the conduction edge, counts O from ½O₂ and H from ½H₂ at rest, and has Kumagai and Oba's correction for a charge's images. A level (q/q′) is the Fermi level at which those charges tie. Levels are counted from the same method's conduction edge in the perfect cell, with its atoms at rest, so a negative one is in the gap and a positive one in the band. That edge is at Γ, from a 2×2×2 mesh. Electrons that spread over more than a quarter of the atoms are the band's, and give no value. Atoms' shares and charges, lengths and harmonic wavenumbers are r²SCAN's. A free energy adds the ideal gas and three modes for each atom that comes or goes, and no other change in the film's vibrations or edges. To see whether the glass itself had relaxed, each full shell's form was undone, with any missing O put back in the best of up to 25 holes. A form one hop away wasn't, and may include such a gain. It's the end of one of the lowest few hops, and others may end lower. In, Ga and Zn count as bonded to O within 2.65, 2.35 and 2.5 Å, and to H within 2.45, 2.2 and 2.25. A bond to O is broken or made if it passes that by 0.15 Å on both sides. Coordinates are in Å from the O, the vacant site, the H or the middle of two H.", "film's_making": "The film is modelled by 6 cubic, periodic and stoichiometric cells of 168 atoms, with no surface and no hydrogen of their own. A learned potential cooled each from a melt, at 10 K/ps from 1,900 to 700 K, at no pressure. 2 more of this film's cells were dropped for beginning to crystallise. r²SCAN relaxed the cells to zero pressure, though a cube keeps a shear stress of about 1 GPa, and aged them: it put a vacancy (neutral, and +2) or a proton at each O, or a hydride beside each metal atom, relaxed, undid that and relaxed again, and kept any form that was over 0.04 eV lower with no O–O or metal–metal bond. A wider search can still find lower ones. A sputtered or ALD film isn't made so, and its structure may differ.", "known_errors": "At 34 sites r²SCAN's search was repeated with twice the effort and another seed. Of their 60 forms, 49 kept their energy within 0.05 eV. Seven came out lower, by up to 0.4 eV (about 30% of r²SCAN's gap), and four higher, by up to 0.75. Forms in five compositions were relaxed again in cells eight times as large, in r²SCAN at the lower cutoff and with no new search. Some bare vacancies then gave their electrons to the band, and fell by 0.4 to 1.5 eV (30% of r²SCAN's gap or more), so the small cell can hold forms that a film wouldn't. They were all three neutral ones whose filled level lay within 0.3 eV of the conduction edge, three of 13 from there to 0.7, and seven of nine at +1 within 0.6, but none of 13 deeper forms. With electrons kept at the defect, 39 levels moved by 0.05 eV (root mean square; 4% of that gap), and 81 formation energies by 0.06, but 20 others, in which more than five atoms move over 0.5 Å, by 0.18 (15%). At the same structures, 16 r²SCAN levels differed in VASP by 0.04 eV, and 40 formation energies by 0.07 (root mean squares; 3 and 5% of the gap). From each method's conduction edge, 29 levels lay on average 0.57 eV higher in r²SCAN than in the RPA with G₀W₀'s edge, and 0.40 higher in HSE06 (19 and 14% of G₀W₀'s gap). DD-PBE0's and HISS's differed from the RPA's by 2 and 5% of it (root mean squares), though their gaps are 17% wider.", "lab_check": "We found no measured thermodynamic level or formation energy of this defect in an amorphous film, so those and their trends with composition are unchecked. HSE06's gap of amorphous InGaZnO₄ is 21% under measured ones, and DD-PBE0's and HISS's are 8 to 9% over.", "cell": {"atoms": "In32 Ga16 Zn24 O96", "side_Å": 12.93, "film's_density_g/cm³": 6.04}, "site": "cell 2, site 113 (In3), an O that was chosen at random, apart from its cell's others", "that_O_in_the_perfect_film": {"its_metals_(and_how_many_O_each_has)": "In at 2.05 Å (5 O), In at 2.10 Å (5 O), In at 2.11 Å (6 O)", "Bader_charge_e": -1.29, "electron's_potential_energy_over_the_mean_at_O_eV": 0.27, "atoms_within_3.5_Å_xyz": "O 0.00 0.00 0.00; In -0.29 2.00 0.35; In -0.05 -1.13 1.77; In 0.35 -0.81 -1.92; O 1.41 -2.30 -0.68; O 2.06 -0.75 1.89; O -2.27 -1.04 1.61; O -1.51 -1.76 -1.87; Ga 2.69 -1.39 0.30; Zn -2.51 -1.79 -0.17; O -2.04 2.14 -0.90; O 1.80 2.46 0.55; O 0.38 2.94 -1.55; O -1.26 0.62 -3.08; O 1.88 0.40 -2.82; O 3.35 -0.12 -0.81; In 2.54 1.91 -1.35"}, "cell's_gap_eV": {"r²SCAN": 1.25, "HSE06": 2.36, "DD-PBE0": 3.23, "HISS": 3.31, "HSE06, relaxed": 2.39}, "calculated_static_permittivity_in_the_correction": 13.1, "charges": [{"charge": "+2", "starting_structures": "31, of which 3 went to another place or bonding", "hydrogen_is": "one H on metal and a hydroxyl", "hydrogen": [{"nearest_O_Å": 2.504, "its_metals": "In at 1.84 Å (4 O), In at 2.05 Å (5 O)", "other_H_Å": 2.508, "Bader_charge_e": -0.46}, {"nearest_O_Å": 0.997, "next_O_Å": 1.74, "between_those_O_Å": 2.73, "nearest_O's_metals": "In at 2.26 Å (5 O), In at 2.27 Å (6 O), In at 2.31 Å (4 O)", "other_H_Å": 2.508, "Bader_charge_e": 0.61}], "from_the_chosen_site_Å": 1.29, "film's_change": {"furthest_move": "O by 0.52 Å", "move_over_0.5_Å": "1 O"}, "atoms_within_3.5_Å_xyz": "H -0.91 -0.48 -0.72; H 0.91 0.48 0.72; O 0.79 1.36 0.28; In -1.47 1.17 -0.12; O 0.99 -1.15 1.34; In -0.98 -2.00 1.38; Ga 1.68 -2.05 -0.13; In 1.55 1.22 -1.85; O 2.32 -0.81 -1.29; O 0.09 -2.77 -0.80; O -0.57 2.20 -1.88; In -0.66 -1.47 -2.49; O -2.10 1.96 1.63; O 0.88 -0.27 -3.29; O -3.01 -1.40 0.92", "H's_wavenumbers_cm⁻¹": [3103, 1515, 1187, 974, 737, 616], "formation_energy_eV": {"r²SCAN": 2.03, "HSE06": 2.23, "DD-PBE0": 2.98, "HISS": 3.25, "HSE06, relaxed": 2.3}, "of_which_the_images'_correction_in_r²SCAN_eV": 0.45, "to_add_for_a_free_energy_eV": {"for its O, against 0.2 bar of O₂": {"100 °C": -0.38}, "for its H, against 0.05 bar of H₂": {"100 °C": 0.74}, "note": "Those two gases can't be in equilibrium together. In H₂, water sets a far lower potential for O, which wasn't calculated."}}, {"charge": "+1", "starting_structures": "2, of which 2 gave electrons to the conduction band", "no_form": "r²SCAN found none here, and the hybrids weren't tried."}, {"charge": "0", "starting_structures": "39", "hydrogen_is": "two H on metals", "hydrogen": [{"nearest_O_Å": 2.499, "its_metals": "In at 1.77 Å (4 O), In at 1.86 Å (4 O)", "other_H_Å": 2.211, "Bader_charge_e": -0.43}, {"nearest_O_Å": 2.496, "its_metals": "In at 1.78 Å (5 O), In at 2.07 Å (4 O), In at 2.35 Å (6 O)", "other_H_Å": 2.211, "Bader_charge_e": -0.47}], "from_the_chosen_site_Å": 0.41, "film's_change": {"furthest_move": "O by 0.30 Å"}, "atoms_within_3.5_Å_xyz": "H -0.55 -0.20 0.94; H 0.55 0.20 -0.94; In -0.32 1.55 0.36; In 0.34 -1.14 -2.09; In -0.11 -1.62 1.90; O -2.06 1.51 -0.92; O 1.75 2.00 0.50; O 1.14 -2.52 -0.55; O 1.97 -1.10 1.86; O 0.28 2.61 -1.54; Ga 2.61 -1.74 0.27; O -1.55 -2.07 -1.83; In 2.45 1.49 -1.44; O -1.19 2.37 2.03; O -2.44 -1.63 1.73; Zn -2.60 -2.23 -0.13; O 3.28 -0.52 -0.88; O -1.32 0.22 -3.18; Ga -1.10 2.02 -2.61", "H's_wavenumbers_cm⁻¹": [1929, 1681, 876, 713, 643, 433], "formation_energy_eV": {"r²SCAN": 3.8, "HSE06": 3.63, "DD-PBE0": 3.63, "HISS": 3.81, "HSE06, relaxed": 3.62}, "to_add_for_a_free_energy_eV": {"for its O, against 0.2 bar of O₂": {"100 °C": -0.38}, "for its H, against 0.05 bar of H₂": {"100 °C": 0.61, "250 °C": 0.85}, "note": "Those two gases can't be in equilibrium together. In H₂, water sets a far lower potential for O, which wasn't calculated."}}], "level_(+2/0)_from_the_conduction_edge_eV": {"r²SCAN": 0.88, "HSE06": 0.7, "DD-PBE0": 0.32, "HISS": 0.28, "HSE06, relaxed": 0.66}, "stable_charge_at_the_conduction_edge,_before_any_hop": {"r²SCAN": "+2", "HSE06": "+2", "DD-PBE0": "+2", "HISS": "+2", "HSE06, relaxed": "+2"}, "those_methods_agree_on_it": true, "formation_energy_of_this_site's_vacancy_with_no_H,_before_any_settling_elsewhere,_by_charge_eV": {"+2": {"r²SCAN": 3.24, "HSE06": 3.52, "DD-PBE0": 4.31, "HISS": 4.81, "HSE06, relaxed": 3.58}, "0": {"r²SCAN": 3.29, "HSE06": 3.08, "DD-PBE0": 3.13, "HISS": 3.49, "HSE06, relaxed": 3.07}}, "energy_of_filling_it_from_H₂,_for_each_H,_with_electrons_at_the_conduction_edge_eV": {"from charge 0 to 0": {"r²SCAN": 0.25, "HSE06": 0.27, "DD-PBE0": 0.25, "HISS": 0.16, "HSE06, relaxed": 0.27}, "from charge +2 to 0": {"r²SCAN": 0.28, "HSE06": 0.05, "DD-PBE0": -0.34, "HISS": -0.5, "HSE06, relaxed": 0.02}}, "repeats": [{"method": "r²SCAN in VASP 6.6.1, with its usual PAW potentials (In_d, Ga_d, Zn, O and H), at 600 eV and at the same k-point and structures. Where a filled level lies within 0.5 eV of the conduction edge, the lower of a singlet and a triplet is taken. A charged cell's PBEsol start warns of BRMIX, as it begins from neutral atoms. The gases, the alignment, the gap and the edge are VASP's own, the last two from a run at Γ alone.", "cell's_gap_eV": 1.23, "formation_energy_by_charge_eV": {"+2": 2.1, "0": 3.85}, "level_(+2/0)_from_the_conduction_edge_eV": 0.88}, {"method": "Exact exchange with RPA correlation in our DFT code, on r²SCAN's orbitals, with a screening cutoff of 200 eV and at the same k-point and structures. The program warns of so coarse a mesh, but in one InGaZnO₄ cell a 2×2×2 one moved a level and two barriers by under 0.01 eV (about 1% of a barrier). The gap and the edge are G₀W₀'s, on r²SCAN, with a 2×2×2 mesh and a screening cutoff of 100 eV, and the images' correction is r²SCAN's.", "cell's_gap_eV": 2.7, "level_(+2/0)_from_the_conduction_edge_eV": 0.27}], "note_on_the_runs": "A run of rough relaxations has up to four, with the time of all and the steps of the longest.", "run_times": ["rough r²SCAN relaxations of a search, in our DFT code, 23 runs (168 to 169 atoms): 41 to 582 s each on 8 vCPUs (AMD EPYC).", "relaxations with a learned potential, and not DFT, 2 runs (169 atoms): 4 s each on one shared H100.", "r²SCAN relaxation and single point, in our DFT code, 3 runs (168 to 169 atoms): 190 to 268 s each on 8 vCPUs (AMD EPYC, Intel Xeon).", "single points in HSE06, DD-PBE0, HISS, with the search for lower states, in our DFT code (169 atoms): 50 s on one H100.", "HSE06 relaxation and single point, in our DFT code, 3 runs (168 to 169 atoms): 21 to 31 s each on one H200.", "r²SCAN force constants by finite differences, in our DFT code, 3 runs (168 to 169 atoms): 164 to 686 s each on 8 vCPUs (AMD EPYC).", "single points in HSE06, DD-PBE0, HISS, with the search for lower states, in our DFT code, 2 runs (168 to 169 atoms): 38 s each on one H200.", "the molecule O₂ in each method, in our DFT code (2 atoms): 291 s on 8 vCPUs (AMD EPYC).", "the molecule H₂ in each method, in our DFT code (2 atoms): 179 s on 8 vCPUs (AMD EPYC).", "single point with r²SCAN, then GW, in our DFT code (168 atoms): 36 s on one H200.", "single point with r²SCAN, then the RPA, in our DFT code, 2 runs (169 atoms): 88 to 89 s each on one H200.", "single points in r²SCAN, HSE06, DD-PBE0, HISS, with the search for lower states, in our DFT code (168 atoms): 125 s on one H200.", "single points in HSE06, with the search for lower states, in our DFT code (168 atoms): 36 s on one H200."]}